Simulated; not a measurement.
{"formula": "BaLaPd10", "space_group": "Pmmm", "property": "plasma frequency and Fermi velocity", "method": {"name": "r²SCAN", "program": "The DFT code and BoltzTraP2 26.3.1", "known_error": "In our tests on 28 metals, its plasma frequencies missed the measured ones by 13% in the median and were mostly too high, most of all in the magnets Fe and FeSn, at 1.7 and 2.6 times the measured."}, "notes": ["BoltzTraP2 interpolated the bands from 2796 irreducible k-points. The sums over the Fermi surface are at 300 K, without spin–orbit coupling. The plasma frequency is Drude's, unscreened. All electrons are taken to have one mean free path λ, which isn't calculated. Correlations that make electrons heavier are left out."], "structure": {"cell": {"a": 4.423, "b": 5.44, "c": 9.418}, "sites": [["Ba", "1a", 0, 0, 0], ["La", "1g", 0, 0.5, 0.5], ["Pd", "1d", 0.5, 0, 0.5], ["Pd", "1f", 0.5, 0.5, 0], ["Pd", "2q", 0, 0, 0.3411], ["Pd", "2r", 0, 0.5, 0.178], ["Pd", "4v", 0.5, 0.2524, 0.2559]], "relaxed_in": "r²SCAN", "starting_structure": "a calculated one from the Alexandria database"}, "values": {"plasma_frequency_eV": 3.76, "rms_fermi_velocity_1e5_m_per_s": 3.33, "resistivity_times_mean_free_path_1e-16_ohm_m2": 12.6, "lowest_plasma_frequency_eV": 2.89, "highest_plasma_frequency_eV": 4.65, "resistivity_times_mean_free_path_along_best_axis_1e-16_ohm_m2": 7.88, "resistivity_times_mean_free_path_along_worst_axis_1e-16_ohm_m2": 21.3}, "ground_state": {"method": "r²SCAN", "program": "dft", "energy_above_hull_meV_per_atom": 0, "magnetic_order": "none"}, "notes_on_the_results": {"notes": ["The plasma frequency is 4.65 eV along a, 3.53 along b and 2.89 along c, with a root mean square of 3.76. On their own k-mesh, these sums have 0.92 states per eV and atom at the Fermi level.", "The resistivity times λ is 7.88 × 10⁻¹⁶ Ω m² along a, 15.5 along b and 21.3 along c, with a harmonic mean of 12.6."]}, "run_times": {"this_property": ["r²SCAN single point with band energies, 13 runs (12 atoms, 180 k-points): from 11 s (bands at 72 k-points) to 46 s (bands at 320 k-points) on 16 vCPUs (AMD EPYC), summing to 5.9 min.", "BoltzTraP2, band interpolation and Boltzmann transport, 5 runs (12 atoms): from 4 s (7 bands, 72 irreducible k-points) to 55 s (8 bands, 2,796 irreducible k-points) on 4 vCPUs (AMD EPYC), summing to 80 s.", "Together these used 1.7 vCPU-hours."]}}